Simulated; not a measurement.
{"material": "amorphous Si₂₅As₅Se₇₀", "nominal_atomic_percent": {"As": 5.0, "Se": 70.0, "Si": 25.0}, "how_its_cells_were_made": "A learned potential (a NEP) cooled 6 melts of about 100 atoms (starting temperature 1200 K) at 0.7 K/ps, under 0.3 GPa, and another, PET-MAD, annealed them. VASP, in r²SCAN+rVV10 without spin, then relaxed each glass's atoms and volume at 0 K. The melts were cooled under a load, which was chosen to bring six trial glasses near their measured densities. So fast a quench leaves more disorder than a real glass has, and the composition may really crystallise or unmix.", "cells": 6, "density": {"method": "The volume that VASP's r²SCAN+rVV10 gave after the learned potential's quench.", "known_error": "It was about 4% under the measured density in 32 chalcogenide glasses and films.", "g_per_cm3": 3.48}, "thermal_conductivity": {"method": "Calculated by the harmonic theory of Allen and Feldman, in r²SCAN+rVV10 without spin, by our plane-wave PAW DFT code. That relaxed each cell's atoms again at its volume, to 0.003 eV/Å, and found its force constants by perturbation theory, at 300 eV and Γ. They were interpolated to 4×4×4 wavevectors, with the long-ranged forces of the Born charges. A mode's diffusivity sums its couplings to the others by the heat flux, and we gave that sum's delta function a Gaussian's standard deviation of 0.44 to 0.47 meV, which is four spacings of the lower half of the modes. The modes have Bose–Einstein statistics, and the structure is frozen at every temperature. Anharmonicity, the long free paths of sound waves, any electrons' heat and a film's interfaces are left out.", "known_error": "It usually reads low, and it failed its check on changes. For about 35 chalcogenide glasses and films at room temperature, it gave a median of about 0.75 of the measured value, and 0.6 to 1.15 for eight in ten. Most bulk selenides read about 0.7, as did Ge₂Sb₂Te₅, the best-measured film, while one laboratory's films and two Te-rich glasses mostly read high. It followed the changes among bulk Ge–Ga–Se glasses, but among like tellurides it did worse than assuming none. Other temperatures are unchecked, and many such glasses soften or crystallise below 600 K.", "numerical_tests": "In tests on about ten chalcogenide cells, another k-point moved the value at 300 K by up to 4%, and the recommended 500 eV by about 1% at most. Leaving out the Born charges' forces lowered it by 2 to 6%. VASP's force constants, with our own sum, gave 7% more in one cell. Twice the atoms moved GeSe₂'s by −1 ± 3%.", "at_300_k_w_per_m_k": 0.142, "its_standard_error_over_the_cells": 0.006, "by_cell_at_300_k_w_per_m_k": {"1": 0.136, "2": 0.128, "3": 0.15, "4": 0.16, "5": 0.154, "6": 0.123}, "thermal_diffusivity_at_300_k_mm2_per_s": 0.12, "by_temperature_w_per_m_k": {"100 K": 0.118, "150 K": 0.128, "200 K": 0.135, "250 K": 0.139, "300 K": 0.142, "400 K": 0.145, "500 K": 0.147, "600 K": 0.148}}, "minimum_thermal_conductivity": {"method": "Cahill and Pohl's formula, for comparison, with the speeds of sound from Voigt's averages of VASP's r²SCAN+rVV10 elastic constants. For those a learned potential proposed how the ions follow a strain.", "known_error": "It reads high. For about 35 chalcogenides, the value at 300 K was a median 1.3 times the measured one, and 1.1 to 2.1 for eight in ten. Such cells' Young's moduli average about 14% under the measured ones, so the speeds are probably a little low.", "longitudinal_and_transverse_speeds_km_per_s": [2.13, 1.12], "at_300_k_w_per_m_k": 0.24, "at_high_temperature_w_per_m_k": 0.24}, "thermodynamics": {"method": "Our harmonic sums over the same r²SCAN+rVV10 modes of our DFT code, at constant volume.", "known_error": "They weren't checked against measurements. They leave out anharmonicity, expansion, the glass transition and the configurational entropy.", "heat_capacity_j_per_g_k": {"100 K": 0.224, "150 K": 0.275, "200 K": 0.307, "250 K": 0.328, "300 K": 0.341, "400 K": 0.355, "500 K": 0.363, "600 K": 0.367}, "vibrational_entropy_at_300_k_j_per_k_and_mole_of_atoms": 36.7, "zero_point_energy_mev_per_atom": 36.5}, "vibrations": {"method": "Our sums over the same harmonic r²SCAN+rVV10 modes and Allen–Feldman diffusivities of our DFT code, with the cells pooled. A participation ratio is 1 where all atoms share a mode's energy equally.", "known_error": "They weren't checked against measurements. In four cells of various glasses, VASP's wavenumbers agreed within about 5 cm⁻¹ (root mean square). So small a cell describes the lowest band poorly, and overstates a localised mode's participation ratio.", "columns": ["per cent of the modes", "their mean diffusivity in mm²/s", "per cent of the conductivity at 300 K", "their mean participation ratio at Γ", "per cent of the infrared intensity at Γ, by the Born charges of every cell"], "by_wavenumber_per_cm": {"0 to 50": [14.8, 0.301, 41.0, 0.38, 0.1], "50 to 100": [20.2, 0.16, 29.7, 0.38, 0.9], "100 to 150": [17.8, 0.088, 14.1, 0.35, 1.3], "150 to 200": [5.0, 0.043, 1.9, 0.19, 0.6], "200 to 250": [12.7, 0.018, 1.9, 0.12, 7.6], "250 to 300": [4.6, 0.003, 0.1, 0.04, 1.5], "300 to 350": [2.2, 0.006, 0.1, 0.04, 2.0], "350 to 400": [6.0, 0.08, 3.4, 0.1, 47.4], "400 to 450": [8.2, 0.091, 5.0, 0.12, 27.3], "450 to 500": [8.1, 0.055, 2.7, 0.12, 11.0], "500 to 550": [0.4, 0.007, 0.0, 0.05, 0.2]}}, "dielectric_response": {"method": "Perturbation theory in r²SCAN+rVV10 by our DFT code, on one shifted k-point, with the ions' part from the harmonic modes at Γ. One soft mode can dominate that part in a cell, so these are medians over every cell.", "known_error": "These weren't checked against measurements, and defect levels in a quenched cell's gap can inflate them. In 99 chalcogenide cells the electronic constant was a median 6% above that of a method in VASP, and the static one 9%.", "electronic_dielectric_constant": 4.95, "static_dielectric_constant": 6.3, "mean_born_charges_e": {"As": 1.65, "Se": -0.91, "Si": 2.23}}, "run_times": ["r²SCAN+rVV10 relaxation, perturbation theory with a field and Allen–Feldman sums in our DFT code, 6 runs (98 to 102 atoms): 817 to 1,100 s each on 16 vCPUs (AMD EPYC)."]}